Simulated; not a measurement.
{"material": "P6/mmm LaGa₂(10-11) on R-3 Mo₃Te₄(01-12)", "family": "joints between two conductors", "design": {"substrate": "Mo3Te4", "film": "LaGa2", "fit": 1}, "method": "One abrupt interface between two stoichiometric slabs in vacuum, at 0 K, with the film strained to the substrate. Indices are on the axes of each space group's standard setting. Each crystal was relaxed beforehand in r²SCAN+rVV10 in VASP. The learned potential PET-MAD ranked its faces and endings, and with D3 chose the arrangement, and but for magnetic metals and some other magnets set the film's thinning and inner displacements and each slab's far face, which DFT holds as they are. r²SCAN+rVV10 in our DFT code (PAW, 480 eV, dipole correction) relaxed up to 6 Å on each side of the interface, and the same atoms of each slab alone, for up to three pairs of endings. The values are those of the pair with the highest work of separation less the cost of its two cuts, which is the potential's less what the bare slabs gain in DFT.", "check_against_measurements": {"summary": "The works were compared with published values for 30 pairs. The 6 pairs of solid elements, whose values rest on estimated surface energies, were 0.27 J/m² off (root mean square), but the 24 of a metal on a carbide, nitride or boride, mostly measured as liquid drops and then raised by 28% (the median by which the solid metals' calculated surface energies exceed their liquids' measured surface tensions), were 1.3 J/m² too high on average, and their differences hardly beat predicting none (1.15 against 1.26 J/m²). The work functions of 41 faces, nearly all of elements, were 0.31 eV off, and 0.11 eV too low on average. Works between other compounds, and the distance, are unchecked. About a fifth of the library was added after this comparison: most of its magnets, ordered alloys and semimetals, every crystal of over 24 atoms, and those with Pr, Nd or a noble gas.", "properties": {"work of separation": {"bar": "missed, with an error in a change of 1.18 J/m², against a bar of 0.45 and 1.44 for predicting no change", "least_change_taken_as_resolved": "1.45 J/m²"}, "contact potential": {"bar": "missed, with an error in a change of 0.41 eV, against a bar of 0.30 and 0.82 for predicting no change", "least_change_taken_as_resolved": "0.45 eV"}}}, "warnings": ["Nothing tests how far the two crystals would react in time, or whether this interface could be grown. Other faces, endings or oxygen contents can give very different values."], "substrate": {"formula": "Mo3Te4", "space_group": "R-3", "lattice_lengths_A": [10.278, 10.278, 11.773], "face": "(01-12)", "cells_in_the_ending": 1, "outer_planes_before_relaxing": "Te, Te at 0.4 Å, Mo at 1.2 Å, Mo at 1.8 Å (the cut goes through a plane of Te₂, and leaves it partly filled, with Te)", "on_the_relaxed_bare_face": "each element's outermost atom lies at a depth of 0.0 Å for Te and 1.2 Å for Mo", "bare_work_function_eV": 5.23}, "film": {"formula": "LaGa2", "space_group": "P6/mmm", "lattice_lengths_A": [4.283, 4.283, 4.457], "face": "(10-11)", "cells_in_the_ending": 1, "outer_planes_before_relaxing": "Ga, La at 0.5 Å, Ga at 1.0 Å, Ga at 2.9 Å", "on_the_relaxed_bare_face": "each element's outermost atom lies at a depth of 0.0 Å for Ga and 0.3 Å for La", "note": "The lattice lengths are the unstrained crystal's, and the bare levels the strained film's.", "bare_work_function_eV": 3.67}, "fit": "6 cells of LaGa₂(10-11) on 2 of Mo₃Te₄(01-12), with [1-210] along [2-201], in 146.2 Å² and 174 atoms; the film is strained by +1.1% and −3.0% in the plane and +0.8% along its normal", "values": {"work_of_separation_J_per_m2": 0.93, "shortest_distance_across_A": 2.76, "contact_potential_eV": -1.55}, "standard_errors": {}, "definitions": {"work_of_separation_J_per_m2": "The energy to part the interface into two relaxed slabs, with the film still strained.", "shortest_distance_across_A": "The shortest distance between an atom of the substrate and one of the film.", "contact_potential_eV": "The film's work function less the substrate's, on the bare faces that join."}, "search": ["the learned potential PET-MAD, with D3's dispersion, relaxed 32 placings, and has a work of separation of 1.01 J/m² for this one", "Mo₃Te₄ ends, before relaxing and in one cell of its face, in Te, Te at 0.4 Å, Mo at 1.2 Å, Mo at 1.8 Å (the cut goes through a plane of Te₂, and leaves it partly filled, with Te)", "LaGa₂ ends, before relaxing and in one cell of its face, in Ga, La at 0.5 Å, Ga at 1.0 Å, Ga at 2.9 Å"], "other_endings": [], "bonding": "shortest distance across 2.76 Å (Ga–Mo, the film's atom first); contacts within 1.17 times their covalent radii and 0.7 Å of both atoms' shortest: Ga–Mo 1.4 per nm² at 2.76–2.98 Å, Ga–Te 3.4 per nm² at 2.78–3.02 Å, La–Te 6.2 per nm² at 2.98–3.48 Å, La–Mo 0.7 per nm² at 3.42 Å", "structure": {"cell_A": [[7.114, 10.278, 0.0], [-7.114, 10.278, 0.0], [0.0, 0.0, 43.2]], "symbols": "Te Te Mo Mo Te Te Mo Mo Te Te Mo Mo Te Te Te Te Mo Mo Te Te Mo Mo Te Te Mo Mo Te Te Te Te Mo Mo Te Te Mo Mo Te Te Mo Mo Te Te Te Te Mo Mo Te Te Mo Mo Te Te Mo Mo Te Te Te Te Mo Mo Te Te Mo Mo Te Te Mo Mo Te Te Te Te Mo Mo Te Te Mo Mo Te Te Mo Mo Te Te Ga La Ga Ga La Ga Ga La Ga Ga La Ga Ga La Ga Ga La Ga Ga La Ga Ga La Ga Ga La Ga Ga La Ga Ga La Ga Ga La Ga Ga La Ga Ga La Ga Ga La Ga Ga La Ga Ga La Ga Ga La Ga Ga La Ga Ga La Ga Ga La Ga Ga La Ga Ga La Ga Ga La Ga Ga La Ga Ga La Ga Ga La Ga Ga La Ga Ga La Ga Ga La Ga", "substrate_atoms": 84, "positions_from_the_learned_potential_A": [[-2.43, 15.45, 7.11], [1.06, 3.73, 7.53], [2.38, 5.97, 8.38], [-3.72, 13.95, 8.98], [3.54, 8.3, 9.21], [0.07, 7.07, 9.41], [-2.5, 16.11, 9.8], [1.06, 4.54, 10.17], [-1.48, 13.54, 10.52], [-5.06, 12.18, 10.62], [2.36, 6.67, 11.05], [-3.84, 14.51, 11.63], [-2.0, 10.26, 12.01], [1.35, 8.94, 12.4], [-2.34, 16.74, 12.46], [0.99, 5.13, 12.86], [-4.29, 11.17, 13.2], [3.76, 8.74, 13.82], [-3.05, 13.48, 14.16], [0.49, 1.86, 14.25], [-2.07, 10.93, 14.67], [1.45, 9.63, 15.03], [-1.11, 18.69, 15.45], [2.43, 7.07, 15.54], [-4.38, 11.81, 15.88], [3.67, 9.39, 16.5], [-1.62, 15.26, 16.88], [1.79, 3.76, 17.49], [-2.02, 11.64, 17.36], [-5.72, 10.29, 17.72], [3.26, 6.01, 18.07], [-2.94, 13.91, 18.93], [4.73, 8.43, 18.8], [0.93, 7.1, 19.1], [-1.55, 16.1, 19.44], [1.97, 4.65, 20.07], [-0.67, 13.59, 20.46], [-4.12, 12.58, 21.2], [3.29, 6.96, 20.5], [-2.83, 15.01, 21.5], [-1.31, 17.46, 21.77], [2.01, 5.98, 22.62], [-2.43, 5.18, 7.11], [1.06, 14.01, 7.53], [2.38, 16.24, 8.38], [3.39, 13.95, 8.98], [-3.57, 8.3, 9.21], [0.07, 17.34, 9.41], [-2.5, 5.83, 9.8], [1.06, 14.81, 10.17], [-1.48, 3.27, 10.52], [2.06, 12.18, 10.62], [2.36, 16.94, 11.05], [3.27, 14.51, 11.63], [5.11, 10.26, 12.01], [-5.76, 8.94, 12.4], [-2.34, 6.46, 12.46], [0.99, 15.41, 12.86], [2.82, 11.17, 13.2], [-3.35, 8.74, 13.82], [4.06, 13.48, 14.16], [0.49, 12.14, 14.25], [5.04, 10.93, 14.67], [-5.66, 9.63, 15.03], [-1.11, 8.42, 15.45], [-4.68, 7.07, 15.54], [2.73, 11.81, 15.88], [-3.44, 9.39, 16.5], [-1.53, 5.03, 16.94], [1.82, 14.06, 17.28], [5.14, 11.65, 17.29], [1.39, 10.3, 17.71], [-3.8, 5.97, 18.09], [4.21, 13.82, 18.82], [-2.56, 8.35, 19.04], [1.01, 17.29, 19.05], [-1.6, 5.71, 19.58], [1.92, 14.71, 19.89], [-0.63, 3.23, 20.48], [2.86, 12.18, 20.66], [-3.93, 6.62, 20.65], [4.09, 14.54, 21.44], [-1.55, 6.65, 22.15], [1.62, 15.51, 22.48], [-2.01, 4.47, 36.09], [5.75, 11.73, 35.83], [3.03, 13.66, 35.39], [0.43, 2.72, 33.55], [-2.26, 4.66, 32.9], [5.72, 11.73, 32.52], [4.44, 12.67, 30.62], [0.55, 2.62, 30.14], [-2.15, 4.57, 29.65], [0.15, 0.3, 27.71], [4.5, 12.6, 27.27], [0.63, 2.49, 26.85], [-0.64, 3.37, 24.95], [0.15, 0.37, 24.32], [4.55, 12.83, 23.69], [0.36, 7.9, 36.09], [1.01, 4.87, 35.83], [-1.71, 6.81, 35.39], [2.8, 6.14, 33.55], [0.11, 8.08, 32.9], [0.98, 4.88, 32.52], [-0.31, 5.81, 30.62], [2.92, 6.05, 30.14], [0.22, 7.99, 29.65], [2.43, 3.79, 27.82], [-0.21, 5.67, 27.38], [3.0, 5.92, 26.79], [1.42, 7.28, 25.33], [-4.57, 13.81, 24.43], [-0.22, 5.68, 24.34], [-5.56, 9.61, 36.09], [2.2, 16.86, 35.83], [-0.52, 18.8, 35.39], [-3.12, 7.86, 33.55], [-5.82, 9.8, 32.9], [2.17, 16.87, 32.52], [0.88, 17.8, 30.62], [-3.01, 7.76, 30.14], [-5.71, 9.71, 29.65], [-3.53, 5.52, 27.83], [0.97, 17.72, 27.33], [-2.98, 7.76, 26.88], [-4.29, 8.64, 24.87], [-3.34, 5.52, 24.66], [0.69, 17.87, 24.22], [2.74, 11.32, 36.09], [3.38, 8.3, 35.83], [0.66, 10.24, 35.39], [5.18, 9.57, 33.55], [2.48, 11.51, 32.9], [3.35, 8.31, 32.52], [2.06, 9.24, 30.62], [5.29, 9.47, 30.14], [2.59, 11.42, 29.65], [4.81, 7.26, 27.79], [2.25, 9.28, 27.39], [5.4, 9.43, 26.64], [4.05, 10.52, 24.7], [4.66, 7.16, 24.54], [1.93, 9.43, 24.07], [-3.19, 13.04, 36.09], [-2.54, 10.01, 35.83], [-5.27, 11.95, 35.39], [-0.75, 11.28, 33.55], [-3.45, 13.22, 32.9], [-2.58, 10.02, 32.52], [-3.86, 10.95, 30.62], [-0.64, 11.19, 30.14], [-3.34, 13.13, 29.65], [-0.98, 8.91, 27.68], [-3.74, 10.89, 27.34], [-0.37, 11.07, 26.62], [-1.77, 12.04, 24.81], [-1.08, 8.94, 24.4], [-3.82, 10.89, 24.12], [-0.82, 16.46, 36.09], [-0.17, 13.44, 35.83], [-2.89, 15.38, 35.39], [1.62, 14.71, 33.55], [-1.07, 16.65, 32.9], [-0.2, 13.45, 32.52], [-1.49, 14.38, 30.62], [1.73, 14.61, 30.14], [-0.97, 16.56, 29.65], [1.18, 12.43, 27.89], [-1.42, 14.22, 27.29], [1.89, 14.39, 26.64], [0.23, 15.56, 25.13], [1.4, 12.45, 23.74], [-1.58, 14.31, 23.8]], "relaxed_positions_A": [[-2.43, 15.45, 7.11], [1.06, 3.73, 7.53], [2.38, 5.97, 8.38], [-3.72, 13.95, 8.98], [3.54, 8.3, 9.21], [0.07, 7.07, 9.41], [-2.5, 16.11, 9.8], [1.06, 4.54, 10.17], [-1.48, 13.54, 10.52], [-5.06, 12.18, 10.62], [2.36, 6.67, 11.05], [-3.84, 14.51, 11.63], [-2.0, 10.26, 12.01], [1.35, 8.94, 12.4], [-2.34, 16.74, 12.46], [0.99, 5.13, 12.86], [-4.29, 11.17, 13.2], [3.76, 8.74, 13.82], [-3.05, 13.48, 14.16], [0.49, 1.86, 14.25], [-2.07, 10.93, 14.67], [1.45, 9.63, 15.03], [-1.11, 18.69, 15.45], [2.43, 7.07, 15.54], [-4.38, 11.81, 15.88], [3.67, 9.39, 16.5], [-1.64, 15.28, 16.95], [1.78, 3.75, 17.52], [-2.03, 11.66, 17.35], [-5.74, 10.28, 17.69], [3.22, 6.03, 18.13], [-2.99, 13.92, 19.0], [4.64, 8.46, 18.86], [0.91, 7.13, 19.16], [-1.59, 16.13, 19.51], [1.95, 4.68, 20.12], [-0.73, 13.62, 20.49], [-4.18, 12.59, 21.25], [3.24, 6.99, 20.57], [-2.87, 15.04, 21.57], [-1.38, 17.5, 21.81], [1.99, 6.07, 22.7], [-2.43, 5.18, 7.11], [1.06, 14.01, 7.53], [2.38, 16.24, 8.38], [3.39, 13.95, 8.98], [-3.57, 8.3, 9.21], [0.07, 17.34, 9.41], [-2.5, 5.83, 9.8], [1.06, 14.81, 10.17], [-1.48, 3.27, 10.52], [2.06, 12.18, 10.62], [2.36, 16.94, 11.05], [3.27, 14.51, 11.63], [5.11, 10.26, 12.01], [-5.76, 8.94, 12.4], [-2.34, 6.46, 12.46], [0.99, 15.41, 12.86], [2.82, 11.17, 13.2], [-3.35, 8.74, 13.82], [4.06, 13.48, 14.16], [0.49, 12.14, 14.25], [5.04, 10.93, 14.67], [-5.66, 9.63, 15.03], [-1.11, 8.42, 15.45], [-4.68, 7.07, 15.54], [2.73, 11.81, 15.88], [-3.44, 9.39, 16.5], [-1.55, 5.04, 16.99], [1.8, 14.02, 17.36], [5.13, 11.66, 17.29], [1.37, 10.29, 17.68], [-3.85, 5.95, 18.15], [4.19, 13.82, 18.89], [-2.64, 8.35, 19.07], [0.98, 17.32, 19.13], [-1.63, 5.75, 19.62], [1.89, 14.71, 19.96], [-0.64, 3.27, 20.49], [2.85, 12.19, 20.75], [-3.98, 6.64, 20.72], [4.09, 14.57, 21.48], [-1.6, 6.72, 22.18], [1.56, 15.51, 22.53], [-2.07, 4.48, 36.18], [5.69, 11.74, 35.92], [2.97, 13.68, 35.48], [0.37, 2.73, 33.64], [-2.32, 4.67, 32.99], [5.66, 11.75, 32.61], [4.37, 12.68, 30.71], [0.48, 2.64, 30.23], [-2.22, 4.58, 29.74], [0.07, 0.34, 27.81], [4.44, 12.59, 27.32], [0.59, 2.51, 26.91], [-0.69, 3.41, 25.03], [0.17, 0.33, 24.29], [4.5, 12.78, 23.83], [0.3, 7.91, 36.18], [0.95, 4.89, 35.92], [-1.77, 6.83, 35.48], [2.74, 6.16, 33.64], [0.05, 8.1, 32.99], [0.92, 4.9, 32.61], [-0.37, 5.83, 30.71], [2.86, 6.06, 30.23], [0.16, 8.01, 29.74], [2.38, 3.79, 27.89], [-0.28, 5.68, 27.42], [2.98, 5.89, 26.86], [1.48, 7.22, 25.38], [-4.56, 13.81, 24.45], [-0.22, 5.69, 24.36], [-5.63, 9.62, 36.18], [2.13, 16.88, 35.92], [-0.59, 18.82, 35.48], [-3.19, 7.87, 33.64], [-5.88, 9.81, 32.99], [2.1, 16.89, 32.61], [0.81, 17.82, 30.71], [-3.07, 7.77, 30.23], [-5.77, 9.72, 29.74], [-3.57, 5.54, 27.91], [0.93, 17.74, 27.37], [-2.93, 7.71, 26.91], [-4.29, 8.64, 25.03], [-3.35, 5.5, 24.66], [0.74, 17.85, 24.25], [2.67, 11.34, 36.18], [3.32, 8.31, 35.92], [0.6, 10.25, 35.48], [5.11, 9.58, 33.64], [2.42, 11.52, 32.99], [3.29, 8.32, 32.61], [2.0, 9.25, 30.71], [5.23, 9.49, 30.23], [2.53, 11.43, 29.74], [4.81, 7.24, 27.83], [2.2, 9.25, 27.45], [5.36, 9.44, 26.77], [4.08, 10.47, 24.81], [4.67, 7.16, 24.59], [1.94, 9.44, 24.19], [-3.26, 13.05, 36.18], [-2.61, 10.03, 35.92], [-5.33, 11.96, 35.48], [-0.82, 11.3, 33.64], [-3.51, 13.23, 32.99], [-2.64, 10.03, 32.61], [-3.93, 10.97, 30.71], [-0.7, 11.2, 30.23], [-3.4, 13.15, 29.74], [-1.02, 8.93, 27.78], [-3.79, 10.89, 27.39], [-0.46, 11.1, 26.74], [-1.8, 12.06, 24.9], [-1.1, 8.94, 24.44], [-3.82, 10.85, 24.19], [-0.88, 16.47, 36.18], [-0.24, 13.45, 35.92], [-2.96, 15.39, 35.48], [1.55, 14.72, 33.64], [-1.14, 16.66, 32.99], [-0.27, 13.46, 32.61], [-1.56, 14.39, 30.71], [1.67, 14.63, 30.23], [-1.03, 16.57, 29.74], [1.15, 12.44, 27.94], [-1.49, 14.24, 27.31], [1.82, 14.45, 26.78], [0.27, 15.56, 25.19], [1.4, 12.46, 23.9], [-1.56, 14.33, 23.89]], "largest_force_eV_per_A": 0.066}, "run_times": ["structure search with the learned potential PET-MAD and D3 (174 atoms): 163 s on 16 vCPUs (Intel Xeon).", "r²SCAN+rVV10 relaxation of a slab in our DFT code, 3 runs (84 to 174 atoms): 166 to 903 s each on 16 vCPUs (AMD EPYC).", "r²SCAN+rVV10 single point of a slab in our DFT code (174 atoms): 1,081 s on 60 vCPUs (Intel Xeon).", "r²SCAN+rVV10 single point of a slab in our DFT code, 2 runs (84 to 90 atoms): 166 to 203 s each on 16 vCPUs (AMD EPYC)."]}